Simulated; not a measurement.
{"formula": "ScCo4Ag", "space_group": "F-43m", "property": "relaxed structure and formation energy", "method": {"name": "r²SCAN", "program": "dft", "known_error": "On magnetic metals in our tests, it missed measured formation enthalpies by 0.08 eV per atom and volumes by 2% on average. Its competing phases and elements may have used any of our builds. Put on one zero, their energies agreed within 0.13 meV per atom in nine of ten, but about one magnetic run in fifty ended in another state."}, "notes": ["A learned potential took the relaxation's first steps, and DFT finished it. No distortion of lower symmetry was looked for, except any that an order of spins or orbitals brings, so the crystal may be unstable against one.", "The hull is built from a list of measured and predicted phases of these elements, in the same method. Most of those were relaxed by a learned potential and then loosely by DFT, which in a few left the potential's cell as it was.", "In our tests the cohesive energies of 22 transition metals missed by 0.4 eV per atom on average, and a compound carries its elements' errors in proportion.", "The states at the Fermi level are averaged over about 0.1 eV.", "The formation energy is relative to hcp Sc (ferromagnetic in r²SCAN, unlike the real metal; the moments lower that metal by about 40 meV per Sc atom), ferromagnetic fcc Co (lower in r²SCAN than its usual form) and fcc Ag.", "Our list of phases has no other structure of this formula, so none was compared.", "r²SCAN puts the magnetic metals Cr, Fe and Co too low in energy beside many of their compounds, so one that has been made can seem unstable, most of all where that element is among its competing phases. In our tests, the formation energies of CoSb, Co₂P, Zr₂Co, HfCo₂, FeGe, FeSi and Cr₃Si lay about 0.1 to 0.2 eV per atom above measured ones, but those of Pt's alloys with Cr or Fe (CrPt₃, FePt, FePt₃ and Fe₃Pt) lay about as far below.", "r²SCAN can give a metal moments that are too large, or that the real one lacks, and can choose the wrong order."], "structure": {"cell": {"a": 6.847}, "sites": [["Sc", "4a", 0, 0, 0], ["Co", "16e", 0.6257, 0.6257, 0.6257], ["Ag", "4c", 0.25, 0.25, 0.25]], "relaxed_in": "r²SCAN", "before_relaxation": {"source": "a calculated one from the Alexandria database", "space_group": "F-43m", "cell": {"a": 6.874}, "sites": [["Sc", "4a", 0, 0, 0], ["Co", "16e", 0.6249, 0.6249, 0.6249], ["Ag", "4c", 0.25, 0.25, 0.25]]}}, "values": {"formation_energy_eV_per_atom": -0.07, "energy_above_hull_meV_per_atom": 72, "cohesive_energy_eV_per_atom": 4.37, "band_gap_eV": 0.0, "states_at_fermi_level_per_eV_per_atom": 0.74, "unenhanced_sommerfeld_coefficient_mJ_per_K2_per_mol_of_atoms": 1.74, "density_g_per_cm3": 8.04, "volume_Å3_per_atom": 13.37, "magnetic_order": "ferromagnetic", "kind_of_order_is_decided_in_this_method": true, "net_moment_μB_per_formula_unit": 6.1, "dimensions_of_bonding": 3, "is_polar": false, "nearest_neighbours_Å": {"Co–Co": 2.41, "Co–Ag": 2.84, "Sc–Co": 2.84}, "neighbours": {"Sc": "12 Co at 2.84 Å and 4 Ag at 2.96 Å", "Co": "6 Co (3 at 2.41 and 3 at 2.43 Å), 3 Sc at 2.84 Å and 3 Ag at 2.84 Å [icosahedron]", "Ag": "12 Co at 2.84 Å and 4 Sc at 2.96 Å"}, "lowest_mixture_of_other_formulas": [{"formula": "Co", "share_of_atoms": 0.417}, {"formula": "ScCo2", "space_group": "Fd-3m", "share_of_atoms": 0.375, "formation_energy_eV_per_atom": -0.275, "structure_is_from": "the Materials Project"}, {"formula": "ScAg4", "space_group": "I4/m", "share_of_atoms": 0.208, "formation_energy_eV_per_atom": -0.187, "structure_is_from": "the Materials Project"}], "energy_above_that_mixture_meV_per_atom": 72}, "run_times": {"relaxation_and_ground_state": ["The learned potential PET-OMat, first guess at the structure, which DFT may not use (6 atoms): 13 s on 4 vCPUs (AMD EPYC).", "r²SCAN single point, 2 runs (6 atoms, spin-polarised): 18 s (5×5×5 k-mesh) and 21 s (8×8×8 k-mesh, light settings) on 4 vCPUs (Intel Xeon).", "r²SCAN relaxation (6 atoms, 8×8×8 k-mesh, spin-polarised, 6 steps): 29 s on 4 vCPUs (Intel Xeon).", "r²SCAN relaxation, 3 runs (12 atoms, 256 k-points, spin-polarised): from 15 s (6 steps) to 32 s (7 steps) on 16 vCPUs, summing to 64 s.", "r²SCAN single point, 9 runs: from 6 s (6 atoms, 8×8×8 k-mesh, light settings) to 83 s (12 atoms, 256 k-points, spin-polarised, light settings) on 4 vCPUs (Intel Xeon), summing to 5.8 min.", "r²SCAN single point, 2 runs (12 atoms, spin-polarised): 11 s (500 k-points) and 13 s (576 k-points) on 16 vCPUs (AMD EPYC).", "r²SCAN single point with band energies (6 atoms, 10×10×10 k-mesh, bands at 108 k-points, spin-polarised): 30 s on 4 vCPUs (Intel Xeon).", "Together these used 54 vCPU-minutes."]}}